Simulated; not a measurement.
{"formula": "Zr3RhPt2Al3", "space_group": "P-62m", "property": "relaxed structure and formation energy", "method": {"name": "r²SCAN", "program": "dft", "known_error": "On alloys and other crystals with few anions or none in our tests, it missed measured formation enthalpies by 0.05 eV per atom and volumes by 1.5% on average. Its competing phases and elements may have used any of our builds. Put on one zero, their energies agreed within 0.13 meV per atom in nine of ten, but about one magnetic run in fifty ended in another state."}, "notes": ["A learned potential took the relaxation's first steps, and DFT finished it. No distortion of lower symmetry was looked for, except any that an order of spins or orbitals brings, so the crystal may be unstable against one.", "The values with spin–orbit coupling rest on a further run, with no atom moved. All the others leave it out.", "The hull is built from a list of measured and predicted phases of these elements, in the same method. Most of those were relaxed by a learned potential and then loosely by DFT, which in a few left the potential's cell as it was.", "In our tests the cohesive energies of 22 transition metals missed by 0.4 eV per atom on average, and a compound carries its elements' errors in proportion.", "The states at the Fermi level are averaged over about 0.1 eV.", "The formation energy is relative to ω-Zr (lower in r²SCAN than its usual form), fcc Rh, fcc Pt and fcc Al.", "Our list of phases has no other structure of this formula, so none was compared."], "values": {"formation_energy_eV_per_atom": -1.07, "energy_above_hull_meV_per_atom": 0, "cohesive_energy_eV_per_atom": 6.03, "band_gap_eV": 0.0, "states_at_fermi_level_per_eV_per_atom": 0.48, "unenhanced_sommerfeld_coefficient_mJ_per_K2_per_mol_of_atoms": 1.13, "density_g_per_cm3": 8.9, "volume_Å3_per_atom": 17.58, "magnetic_order": "none", "formation_energy_with_spin_orbit_eV_per_atom": -1.072, "band_gap_with_spin_orbit_eV": 0.0, "states_at_fermi_level_with_spin_orbit_per_eV_per_atom": 0.51, "dimensions_of_bonding": 3, "is_polar": false, "nearest_neighbours_Å": {"Rh–Al": 2.55, "Pt–Al": 2.69, "Zr–Pt": 2.82}, "neighbours": {"Zr": "4 Pt at 2.82 Å, 1 Rh at 2.86 Å, 6 Al (2 at 3.04 and 4 at 3.10 Å) and 6 Zr (2 at 3.68 and 4 at 3.70 Å)", "Rh": "6 Al at 2.55 Å and 3 Zr at 2.86 Å", "Pt": "3 Al at 2.69 Å and 6 Zr at 2.82 Å", "Al": "2 Rh at 2.55 Å, 2 Pt at 2.69 Å, 6 Zr (2 at 3.04 and 4 at 3.10 Å) and 2 Al at 3.05 Å"}, "shortest_distances_of_other_pairs_Å": {"Rh–Rh": 3.68, "Pt–Pt": 3.68}, "lowest_mixture_of_other_formulas": [{"formula": "ZrPtAl", "space_group": "P-62c", "share_of_atoms": 0.667, "formation_energy_eV_per_atom": -1.139, "structure_is_from": "the Materials Project"}, {"formula": "ZrRhAl", "space_group": "P-62m", "share_of_atoms": 0.333, "formation_energy_eV_per_atom": -0.918, "structure_is_by_analogy": true}], "energy_above_that_mixture_meV_per_atom": -5}, "structure": {"cell": {"a": 7.042, "c": 3.685}, "sites": [["Zr", "3f", 0.4061, 0, 0], ["Rh", "1a", 0, 0, 0], ["Pt", "2d", "1/3", "2/3", 0.5], ["Al", "3g", 0.7501, 0, 0.5]], "relaxed_in": "r²SCAN", "before_relaxation": {"source": "a calculated one from the Open Quantum Materials Database", "space_group": "P-62m", "cell": {"a": 7.129, "c": 3.639}, "sites": [["Zr", "3f", 0.4025, 0, 0], ["Rh", "1a", 0, 0, 0], ["Pt", "2d", "1/3", "2/3", 0.5], ["Al", "3g", 0.7467, 0, 0.5]]}}, "notes_on_the_results": {"notes": ["The relaxed crystal is itself among the listed phases, one from OQMD.", "No lower state came from starting with parallel spins."]}, "run_times": {"relaxation_and_ground_state": ["The learned potential PET-MAD, first guess at the structure, which DFT may not use (9 atoms): 11 s on 4 vCPUs (Intel Xeon).", "r²SCAN single point, 5 runs (9 atoms): from 10 s (250 k-points, light settings) to 21 s (686 k-points) on 4 vCPUs (AMD EPYC), summing to 81 s.", "r²SCAN relaxation (9 atoms, 270 k-points, 6 steps): 28 s on 4 vCPUs (AMD EPYC).", "r²SCAN relaxation (9 atoms, 686 k-points, 6 steps): 14 s on 16 vCPUs (AMD EPYC).", "r²SCAN single point with band energies (9 atoms, 396 k-points, bands at 148 k-points): 11 s on 16 vCPUs (AMD EPYC).", "r²SCAN single point with density of states (9 atoms, 128 k-points, 1,024-point k-mesh for the density of states): 22 s on 4 vCPUs (AMD EPYC).", "r²SCAN+SOC single point with density of states (9 atoms, 128 k-points, 1,024-point k-mesh for the density of states): 19 s on 16 vCPUs (AMD EPYC).", "Together these used 21 vCPU-minutes."]}}